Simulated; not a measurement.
{"material": "amorphous SiO₂/largely crystalline HfO₂ with an oxide layer of 75% Nb and 25% Be", "family": "dipole layers between amorphous silica and largely crystalline hafnia", "design": {"dopant": "Nb", "codopant": "Be", "share": 25}, "added_cations_1e14_per_cm2": {"Be": 1.81, "Nb": 5.44}, "method": "Learned potentials made this structure. NEP89 quenched the two films, and PET-MAD relaxed them, and then, with every mass set to 25 u, melted the middle of the stack at 5000 K, held it at 3200 K for 4.5 ps, cooled it to 1400 K in 9 ps and then to 100 K, and relaxed it. r²SCAN at 500 eV (PAW, Γ point, dipole correction) then relaxed it for up to 12 steps, towards 0.12 eV/Å. Atoms tagged 0 stayed where the potentials put them, and those tagged 2 moved as one body. The undoped stacks' and crystalline oxides' values were calculated beforehand in the DFT code, with the same PAW files. A threshold shift is the vacuum step of a blank, which is the same stack with a layer of HfO₂, less this stack's.", "check_against_measurements": "This method missed its check: for six elements, differences between mean shifts were 0.32 V off, where 0.25 was allowed and predicting no change gives 0.44. That supports a large change's direction, and not its size. The other quantities are unchecked. No measured shift was compared for Be. No measured shift was compared for Nb.", "limits": "There is no silicon channel, gate metal or fixed charge, and the layer was put at the interface by hand. The potentials have no explicit long-range electrostatics. PET-MAD's energies favour large dipoles more than r²SCAN's do, so it probably exaggerates differences between layers. The slab's free faces can set its gap. The melt's height is fixed by an assumed volume for each oxide, which the added thickness mostly repeats.", "note": "This is one small glass. Its step scatters from glass to glass by 0.6 to 1.2 V, depending on the layer, so only the mean of many is a prediction. A state's shares are as the DFT code divides it among the atoms, and another division would give other shares.", "zero_of_the_shifts": "The blank only adds HfO₂ to HfO₂, which should shift nothing, yet its vacuum step lies 0.26 ± 0.05 V from that of the stack with no layer, for an unknown cause. So the zero of these shifts is unsure by about that much, and those from the blank were mostly more negative than the measured ones. This layer's mean shift is negative from the blank and positive from the stack with no layer, so the calculation doesn't show which way it moves a threshold.", "threshold_shift_of_all_cells_V": {"mean": -0.161, "standard_error": 0.064, "cells": 128, "mean_from_the_stack_with_no_layer": 0.104}, "r2SCAN": {"vacuum_step_hafnia_less_silica_eV": -0.86, "slab_gap_eV": 3.505, "highest_filled_state_shares": {"Si": 0.03, "O": 0.94, "Hf": 0.0, "Be": 0.03, "Nb": 0.01}, "lowest_empty_state_shares": {"Si": 0.01, "O": 0.31, "Hf": 0.02, "Be": 0.0, "Nb": 0.65}, "threshold_shift_V": -0.388, "largest_force_left_eV_per_angstrom": 0.073, "dopants": {"Be": {"effective_coordination_number": 2.86, "oxygen_bond_angstrom": 1.571, "share_of_its_oxygens_on_Si": 0.5, "share_of_its_oxygens_on_Hf": 0.0}, "Nb": {"effective_coordination_number": 4.23, "oxygen_bond_angstrom": 1.889, "share_of_its_oxygens_on_Si": 0.22, "share_of_its_oxygens_on_Hf": 0.39}}, "Si_O_Si_bridges": 45, "oxygens_on_one_Si": 7, "O_O_bonds": 0}, "structure_from_the_learned_potentials": {"cell_angstrom": [10.5, 10.5, 29.0], "elements": "Si O O O O O O Si O Si O O Si O Si Si O O O O O O O Si O Si Si Si O Si O O Si O Si O O O Si Si O O O O O O Si Si O O O O O O Si Si O O O O O Si Si O O O O Si O Si O Si Hf O O Hf O O Hf Hf Hf O O Hf O O Hf O O O O O O Hf Hf O O Hf O O O O O O O O Hf O O Hf O O Hf Hf O O Hf O O O O O O Hf O Hf O O O Hf O O O Hf Hf Hf Hf O O O O O Hf Hf Be O O O O Nb O O O O Be O Nb O O O O Nb O O Nb Nb O Nb O", "tags": "1110101010101110100110010101011000111110100101100001110011010011010000012111122211122211212122121112111211122212212212112221211112122121212122221111111111111111111111111", "positions_angstrom": [[7.008, 4.087, 11.813], [2.669, 10.153, 11.045], [10.397, 3.975, 11.616], [4.388, 4.452, 6.006], [2.452, 7.505, 11.097], [7.135, 4.186, 5.939], [3.93, 3.392, 13.942], [8.097, 5.47, 6.314], [4.611, 1.665, 11.614], [2.338, 1.19, 5.75], [6.439, 1.307, 9.733], [5.652, 2.505, 7.383], [5.279, 7.259, 9.523], [6.829, 6.75, 9.799], [9.756, 5.129, 12.556], [0.326, 8.301, 8.375], [8.467, 8.834, 11.645], [5.387, 7.601, 7.984], [7.51, 8.94, 6.917], [8.682, 0.568, 13.127], [4.217, 9.35, 18.281], [2.685, 3.723, 7.718], [7.8, 0.941, 7.508], [1.173, 3.606, 10.683], [9.202, 10.196, 5.362], [6.097, 1.254, 11.299], [0.176, 9.542, 5.693], [2.974, 5.967, 10.951], [9.549, 5.746, 5.613], [3.061, 1.34, 11.259], [9.668, 6.505, 11.734], [5.148, 8.707, 5.722], [6.307, 1.23, 8.155], [0.181, 9.492, 7.307], [2.886, 8.774, 10.158], [5.687, 4.718, 12.387], [9.927, 8.162, 9.688], [4.296, 6.058, 10.005], [7.283, 5.35, 9.042], [5.132, 10.328, 5.978], [8.272, 4.356, 12.87], [1.743, 5.409, 5.778], [5.978, 4.854, 8.22], [1.865, 5.018, 10.261], [0.517, 6.892, 7.585], [3.222, 1.667, 9.577], [4.353, 4.842, 13.433], [0.481, 6.482, 6.011], [0.49, 7.967, 5.225], [2.345, 2.781, 5.293], [3.814, 0.568, 5.433], [4.517, 8.62, 10.051], [1.888, 8.698, 8.908], [2.785, 0.854, 13.073], [2.765, 4.144, 6.148], [6.256, 7.944, 6.653], [7.545, 4.376, 10.32], [7.418, 8.922, 14.036], [8.501, 5.274, 7.89], [6.452, 10.366, 12.0], [6.557, 0.323, 5.315], [7.849, 10.387, 6.246], [7.771, 9.77, 12.737], [0.521, 8.835, 12.134], [1.267, 0.123, 5.121], [0.905, 2.797, 9.301], [5.297, 0.058, 7.604], [2.272, 2.344, 8.463], [1.971, 1.234, 7.334], [5.749, 4.013, 6.829], [7.004, 6.656, 6.034], [9.844, 8.08, 11.326], [9.948, 2.253, 23.444], [1.705, 9.43, 18.284], [7.084, 3.945, 20.183], [0.435, 5.752, 19.753], [9.661, 5.805, 18.054], [3.55, 4.002, 23.871], [2.108, 7.501, 22.349], [4.698, 5.75, 23.437], [3.132, 4.052, 18.62], [9.774, 0.465, 19.738], [4.569, 0.534, 20.129], [9.946, 5.752, 23.453], [5.948, 5.751, 21.852], [5.99, 0.5, 23.818], [0.365, 2.232, 19.718], [1.826, 3.928, 20.192], [8.798, 7.504, 23.879], [1.851, 5.741, 18.366], [8.802, 0.509, 23.879], [1.816, 0.572, 20.233], [8.799, 4.001, 23.874], [4.697, 9.248, 23.443], [0.355, 9.209, 19.774], [0.698, 9.246, 21.867], [4.545, 4.017, 20.042], [8.299, 4.002, 18.387], [4.285, 5.715, 18.17], [0.741, 4.004, 23.817], [7.088, 7.52, 20.209], [3.392, 8.393, 13.679], [7.11, 5.706, 18.351], [3.226, 9.249, 22.055], [2.405, 7.877, 16.549], [5.201, 8.456, 15.654], [3.12, 7.463, 18.46], [8.477, 2.254, 22.055], [0.742, 0.502, 23.817], [7.363, 7.503, 22.346], [10.386, 7.332, 15.914], [3.55, 7.5, 23.87], [9.949, 9.252, 23.454], [5.688, 5.754, 19.749], [8.476, 9.255, 22.068], [3.222, 5.751, 22.054], [8.261, 0.579, 18.227], [0.704, 2.252, 21.862], [7.092, 0.498, 20.075], [7.033, 9.152, 18.214], [0.696, 5.755, 21.865], [3.228, 2.25, 22.061], [5.991, 4.007, 23.818], [5.735, 2.265, 19.75], [3.55, 0.499, 23.874], [5.689, 9.251, 19.756], [1.146, 9.548, 14.702], [8.522, 4.411, 16.28], [0.831, 4.186, 16.437], [7.364, 0.504, 22.351], [0.275, 0.337, 16.604], [8.475, 5.754, 22.064], [5.99, 7.497, 23.813], [8.302, 7.431, 18.505], [7.361, 4.004, 22.345], [3.164, 0.533, 18.71], [4.697, 2.251, 23.45], [4.591, 7.497, 19.943], [5.951, 2.257, 21.867], [7.086, 2.283, 18.207], [0.74, 7.503, 23.827], [5.951, 9.247, 21.86], [2.112, 4.0, 22.345], [2.113, 0.5, 22.346], [4.359, 7.521, 14.693], [7.776, 0.085, 16.333], [7.858, 7.416, 16.45], [4.604, 6.037, 14.46], [2.053, 2.6, 11.599], [0.703, 2.093, 16.308], [9.596, 2.298, 17.953], [10.302, 5.324, 14.037], [9.925, 2.443, 14.868], [1.722, 2.234, 18.15], [3.08, 2.152, 14.082], [9.782, 3.994, 19.859], [2.088, 9.495, 13.147], [9.776, 7.452, 20.024], [9.736, 8.929, 17.978], [1.843, 7.565, 20.149], [2.249, 1.913, 15.396], [10.033, 5.385, 15.986], [7.051, 2.438, 11.975], [3.2, 5.357, 12.395], [8.367, 2.302, 13.851], [6.964, 8.898, 15.902], [6.99, 2.275, 14.829], [0.807, 8.832, 16.496], [4.222, 2.257, 18.258]]}, "structure_after_r2SCAN": {"cell_angstrom": [10.5, 10.5, 29.0], "elements": "Si O O O O O O Si O Si O O Si O Si Si O O O O O O O Si O Si Si Si O Si O O Si O Si O O O Si Si O O O O O O Si Si O O O O O O Si Si O O O O O Si Si O O O O Si O Si O Si Hf O O Hf O O Hf Hf Hf O O Hf O O Hf O O O O O O Hf Hf O O Hf O O O O O O O O Hf O O Hf O O Hf Hf O O Hf O O O O O O Hf O Hf O O O Hf O O O Hf Hf Hf Hf O O O O O Hf Hf Be O O O O Nb O O O O Be O Nb O O O O Nb O O Nb Nb O Nb O", "tags": "1110101010101110100110010101011000111110100101100001110011010011010000012111122211122211212122121112111211122212212212112221211112122121212122221111111111111111111111111", "positions_angstrom": [[7.022, 4.106, 11.82], [2.683, 10.162, 11.028], [10.407, 3.992, 11.599], [4.388, 4.452, 6.006], [2.467, 7.502, 11.088], [7.135, 4.186, 5.939], [3.967, 3.406, 13.944], [8.097, 5.47, 6.314], [4.626, 1.69, 11.596], [2.338, 1.19, 5.75], [6.451, 1.306, 9.732], [5.652, 2.505, 7.383], [5.289, 7.267, 9.526], [6.844, 6.765, 9.785], [9.778, 5.139, 12.555], [0.326, 8.301, 8.375], [8.479, 8.849, 11.635], [5.387, 7.601, 7.984], [7.51, 8.94, 6.917], [8.744, 0.603, 13.067], [4.292, 9.327, 18.291], [2.685, 3.723, 7.718], [7.8, 0.941, 7.508], [1.185, 3.61, 10.674], [9.202, 10.196, 5.362], [6.116, 1.279, 11.305], [0.176, 9.542, 5.693], [2.998, 5.967, 10.956], [9.549, 5.746, 5.613], [3.073, 1.344, 11.261], [9.683, 6.522, 11.746], [5.148, 8.707, 5.722], [6.307, 1.23, 8.155], [0.181, 9.492, 7.307], [2.893, 8.776, 10.152], [5.716, 4.75, 12.409], [9.933, 8.162, 9.687], [4.324, 6.059, 10.015], [7.284, 5.355, 9.041], [5.132, 10.328, 5.978], [8.293, 4.38, 12.86], [1.743, 5.409, 5.778], [5.978, 4.854, 8.22], [1.897, 5.012, 10.258], [0.517, 6.892, 7.585], [3.229, 1.678, 9.572], [4.377, 4.867, 13.448], [0.481, 6.482, 6.011], [0.49, 7.967, 5.225], [2.345, 2.781, 5.293], [3.814, 0.568, 5.433], [4.526, 8.626, 10.05], [1.891, 8.693, 8.903], [2.819, 0.864, 13.064], [2.765, 4.144, 6.148], [6.256, 7.944, 6.653], [7.547, 4.393, 10.322], [7.499, 8.971, 14.048], [8.501, 5.274, 7.89], [6.476, 10.397, 12.017], [6.557, 0.323, 5.315], [7.849, 10.387, 6.246], [7.813, 9.807, 12.731], [0.546, 8.844, 12.117], [1.267, 0.123, 5.121], [0.904, 2.799, 9.293], [5.297, 0.058, 7.604], [2.272, 2.344, 8.463], [1.971, 1.234, 7.334], [5.749, 4.013, 6.829], [7.004, 6.656, 6.034], [9.859, 8.095, 11.328], [9.974, 2.224, 23.452], [1.786, 9.373, 18.306], [7.119, 3.922, 20.186], [0.484, 5.726, 19.76], [9.725, 5.773, 18.056], [3.576, 3.973, 23.879], [2.134, 7.472, 22.357], [4.724, 5.722, 23.445], [3.187, 4.023, 18.622], [9.828, 0.427, 19.723], [4.609, 0.505, 20.143], [9.972, 5.724, 23.461], [5.974, 5.722, 21.86], [6.016, 0.471, 23.827], [0.419, 2.205, 19.728], [1.869, 3.897, 20.194], [8.824, 7.475, 23.888], [1.913, 5.724, 18.385], [8.828, 0.48, 23.887], [1.857, 0.541, 20.234], [8.825, 3.972, 23.883], [4.723, 9.219, 23.451], [0.414, 9.172, 19.783], [0.724, 9.217, 21.876], [4.583, 3.99, 20.052], [8.35, 3.974, 18.39], [4.353, 5.686, 18.18], [0.767, 3.975, 23.826], [7.127, 7.497, 20.208], [3.45, 8.439, 13.666], [7.177, 5.682, 18.363], [3.252, 9.22, 22.063], [2.52, 7.881, 16.541], [5.281, 8.48, 15.636], [3.187, 7.429, 18.484], [8.503, 2.225, 22.064], [0.768, 0.474, 23.826], [7.389, 7.474, 22.354], [10.518, 7.268, 15.925], [3.576, 7.472, 23.878], [9.975, 9.223, 23.463], [5.742, 5.724, 19.754], [8.502, 9.226, 22.076], [3.248, 5.722, 22.062], [8.31, 0.57, 18.244], [0.73, 2.223, 21.87], [7.132, 0.469, 20.082], [7.108, 9.124, 18.213], [0.722, 5.727, 21.874], [3.254, 2.221, 22.069], [6.017, 3.979, 23.826], [5.774, 2.24, 19.758], [3.576, 0.47, 23.882], [5.748, 9.222, 19.759], [1.17, 9.516, 14.694], [8.566, 4.39, 16.289], [0.898, 4.169, 16.451], [7.39, 0.475, 22.359], [0.418, 0.302, 16.651], [8.501, 5.725, 22.073], [6.016, 7.468, 23.822], [8.365, 7.397, 18.505], [7.387, 3.975, 22.354], [3.224, 0.501, 18.722], [4.723, 2.222, 23.458], [4.634, 7.47, 19.956], [5.977, 2.228, 21.875], [7.138, 2.26, 18.221], [0.766, 7.474, 23.835], [5.977, 9.218, 21.869], [2.138, 3.972, 22.353], [2.139, 0.471, 22.355], [4.393, 7.561, 14.705], [7.882, 0.071, 16.348], [7.952, 7.404, 16.432], [4.614, 6.069, 14.468], [2.049, 2.595, 11.591], [0.761, 2.07, 16.326], [9.661, 2.271, 17.946], [10.337, 5.291, 14.032], [9.975, 2.395, 14.899], [1.782, 2.221, 18.165], [3.125, 2.158, 14.084], [9.825, 3.963, 19.862], [2.116, 9.506, 13.144], [9.811, 7.42, 20.042], [9.841, 8.857, 17.971], [1.883, 7.537, 20.162], [2.303, 1.918, 15.391], [10.088, 5.35, 15.992], [7.064, 2.464, 11.974], [3.222, 5.365, 12.4], [8.442, 2.319, 13.835], [7.05, 8.894, 15.917], [7.061, 2.236, 14.8], [0.898, 8.795, 16.509], [4.282, 2.224, 18.272]]}, "run_times": ["melt and quench of 2 cells with the learned potential PET-MAD, 64 runs (169 atoms): 3,645 to 6,798 s each on 4 vCPUs (AMD EPYC).", "r²SCAN relaxation, 128 runs (169 atoms): 113 to 1,267 s each on 16 vCPUs (AMD EPYC, Intel Xeon).", "HSE06 single point, 4 runs (169 atoms): 490 to 841 s each on 16 vCPUs (AMD EPYC, Intel Xeon)."]}